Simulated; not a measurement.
{"formula": "YAl3N4", "space_group": "Cm", "property": "a dopant's or impurity's charge states, levels and formation energy", "of": {"defect": "interstitial As"}, "series": ["Guests between the atoms in YAl3N4 (Cm)", "As between the atoms in different crystals"], "results": {"r²SCAN": {"method": {"name": "r²SCAN supercell at one k-point, searched from several starting structures in PBEsol, corrected for its size, and set against HSE06's band edges", "program": "VASP 6.6.1 for the supercells and the alignment of the band edges, and our DFT code for the host's permittivities, gap in HSE06 and competing phases, with our own scripts for the search, the relaxations and the size correction", "known_error": "As it's run here, against 10 measured levels of interstitials (all in Si or Ge), this method was 0.08 eV off on average, or 7% of the gap (18% at worst), where guessing mid-gap is 27% off. Any that it didn't find in the gap (2) count as at its edge. That passed our mark. The tests of the method as it's run here weren't blind: the calculation, and our rules for which values count, were refined after results on those cases had been seen, though nothing was fitted to them. Formation energies were checked only for 8 interstitial 3d metals in Si, and were 0.43 eV (16%) from measured ones on average, and mostly too low.", "formation_energies": "They are VASP's, and aren't shifted to our DFT code's, since no repeat in that code gave one. Only one of the host's elements is set by our DFT code's formation energy of the host. VASP's PAW files here are lighter, and on 247 binary compounds such files' formation energies differed from our DFT code's by 2% on average, but by up to 0.6 eV an ion in oxides."}, "values": {"stable_charges": null, "transition_levels": null, "formation_energy_with_fermi_level_at_valence_band_top_eV": null, "formation_energy_with_fermi_level_in_mid_gap_eV": null}}, "HSE06": {"method": {"name": "HSE06 supercell at one k-point, with the atoms relaxed from where r²SCAN left them after a search in PBEsol, and corrected for its size", "program": "Our DFT code, after the semilocal runs in VASP 6.6.1, with our own scripts for the search, the relaxations and the size correction", "known_error": "As it's run here, against 9 measured levels of interstitials (all in Si or Ge), this method was 0.13 eV off on average, or 12% of the gap (28% at worst), where guessing mid-gap is 26% off. Any that it didn't find in the gap (2) count as at its edge. That missed our pass mark, since it lacked over a fifth of the levels. It gave no value for 1 more. The tests of the method as it's run here weren't blind: the calculation, and our rules for which values count, were refined after results on those cases had been seen, though nothing was fitted to them."}, "values": {"stable_charges": null, "transition_levels": null}}, "DD-RSH-CAM": {"method": {"name": "DD-RSH-CAM supercell at one k-point, with the atoms relaxed from where r²SCAN left them after a search in PBEsol, and corrected for its size", "program": "Our DFT code, after the semilocal runs in VASP 6.6.1, with our own scripts for the search, the relaxations and the size correction", "known_error": "As it's run here, against 9 measured levels of interstitials (all in Si or Ge), this method was 0.23 eV off on average, or 20% of the gap (54% at worst), and mostly too high, where guessing mid-gap is 26% off. Any that it didn't find in the gap (2) count as at its edge. That missed our pass mark, since it lacked over a fifth of the levels. It gave no value for 1 more. The tests of the method as it's run here weren't blind: the calculation, and our rules for which values count, were refined after results on those cases had been seen, though nothing was fitted to them."}, "values": {"stable_charges": null, "transition_levels": null}}}, "explaining_quantities": {"about": "These are for the first supercell, and the charges that came out stable, except those whose energy is only an estimate. Each functional relaxes from the last one's structure, and stops once it's predicted to gain under 8 meV more (16 in r²SCAN, after its first step), so distances may be a few hundredths of an Å off its own minimum, or still the last one's. One k-point can split bonds that should be equal, by as much as 6% for a soft centre in a narrow gap, and so a splitting of that size doesn't show a real distortion. A guest's move off its site may be false too. Orbitals are Kohn–Sham ones at the supercell's one k-point, which misses the band edges, and count from that functional's own valence-band top with no correction for the cell's charge, so they aren't transition levels. The nearest atoms needn't all be bonded.", "host_band_edges_on_r²SCAN's_structure_with_the_mean_potentials_aligned": {"r²SCAN": {"valence_band_top_eV": 0.0, "conduction_band_bottom_eV": 2.99}, "HSE06": {"valence_band_top_eV": -0.67, "conduction_band_bottom_eV": 3.04}}, "r²SCAN": {"moments_and_shares": "within VASP's atomic spheres", "by_charge": {"+3": {"is_settled": false, "nearest_atoms_Å": {"N": [1.88, 1.89, 2.34], "Al": [2.54]}, "largest_move_of_a_host_atom_Å": 1.06, "the_cell's_moment_μB": 0, "highest_filled_orbital": {"eV": -0.17, "percent_on_the_guest": 1}, "lowest_empty_orbital": {"eV": 2.3, "percent_on_the_guest": 40}}, "+2": {"is_settled": false, "nearest_atoms_Å": {"N": [1.95, 1.95, 2.68], "Al": [2.41]}, "largest_move_of_a_host_atom_Å": 1.14, "the_cell's_moment_μB": 1, "moment_on_the_guest_μB": 0.28, "highest_filled_orbital": {"eV": 0.6, "percent_on_the_guest": 34}, "lowest_empty_orbital": {"eV": 1.6, "percent_on_the_guest": 40}}, "+1": {"is_settled": false, "nearest_atoms_Å": {"N": [1.89, 2.28, 2.68], "Al": [2.35]}, "largest_move_of_a_host_atom_Å": 1.18, "the_cell's_moment_μB": 0, "highest_filled_orbital": {"eV": 0.59, "percent_on_the_guest": 33}, "lowest_empty_orbital": {"eV": 2.56, "percent_on_the_guest": 34}}, "0": {"is_settled": false, "nearest_atoms_Å": {"N": [1.85, 2.66], "Al": [2.4, 2.51]}, "the_cell's_moment_μB": 1, "moment_on_the_guest_μB": 0.27, "highest_filled_orbital": {"eV": 0.72, "percent_on_the_guest": 31}, "lowest_empty_orbital": {"eV": 1.61}}, "-2": {"is_settled": false, "nearest_atoms_Å": {"N": [2.0, 2.65], "Al": [2.38, 2.52]}, "largest_move_of_a_host_atom_Å": 1.29, "the_cell's_moment_μB": 1, "moment_on_the_guest_μB": 0.0, "highest_filled_orbital": {"eV": 1.67, "percent_on_the_guest": 0}, "lowest_empty_orbital": {"eV": 2.9, "percent_on_the_guest": 1}}}}, "HSE06": {"moments_and_shares": "Hirshfeld's and Voronoi's, in our DFT code", "by_charge": {"+3": {"is_settled": false, "nearest_atoms_Å": {"N": [1.88, 1.88, 2.1], "Al": [2.54]}, "largest_move_of_a_host_atom_Å": 1.06, "the_cell's_moment_μB": 0, "highest_filled_orbital": {"eV": -0.15, "percent_on_the_guest": 11}, "lowest_empty_orbital": {"eV": 3.65, "percent_on_the_guest": 28}}, "+1": {"is_settled": false, "nearest_atoms_Å": {"N": [1.87, 2.23, 2.69], "Al": [2.36]}, "the_cell's_moment_μB": 0, "highest_filled_orbital": {"eV": 0.82, "percent_on_the_guest": 36}, "lowest_empty_orbital": {"eV": 3.58, "percent_on_the_guest": 29}}, "0": {"is_settled": false, "nearest_atoms_Å": {"N": [1.84, 2.67], "Al": [2.42, 2.53]}, "the_cell's_moment_μB": 1, "moment_on_the_guest_μB": 0.43, "highest_filled_orbital": {"eV": 0.93, "percent_on_the_guest": 35}, "lowest_empty_orbital": {"eV": 2.46, "percent_on_the_guest": 41}}, "-2": {"is_settled": false, "nearest_atoms_Å": {"N": [1.98, 2.65], "Al": [2.39, 2.53]}, "largest_move_of_a_host_atom_Å": 1.29, "the_cell's_moment_μB": 1, "moment_on_the_guest_μB": 0.0, "highest_filled_orbital": {"eV": 2.07, "percent_on_the_guest": 0}, "lowest_empty_orbital": {"eV": 3.66, "percent_on_the_guest": 1}}}}, "DD-RSH-CAM": {"moments_and_shares": "Hirshfeld's and Voronoi's, in our DFT code", "by_charge": {"+3": {"is_settled": false, "nearest_atoms_Å": {"N": [1.87, 1.87, 2.05], "Al": [2.53]}, "largest_move_of_a_host_atom_Å": 1.08, "the_cell's_moment_μB": 0, "highest_filled_orbital": {"eV": -0.05, "percent_on_the_guest": 18}, "lowest_empty_orbital": {"eV": 4.48, "percent_on_the_guest": 23}}, "+1": {"is_settled": false, "nearest_atoms_Å": {"N": [1.87, 2.21, 2.72], "Al": [2.35]}, "largest_move_of_a_host_atom_Å": 1.18, "the_cell's_moment_μB": 0, "highest_filled_orbital": {"eV": 0.95, "percent_on_the_guest": 38}, "lowest_empty_orbital": {"eV": 4.36, "percent_on_the_guest": 27}}, "0": {"is_settled": false, "nearest_atoms_Å": {"N": [1.83, 2.69], "Al": [2.43, 2.54]}, "the_cell's_moment_μB": 1, "moment_on_the_guest_μB": 0.43, "highest_filled_orbital": {"eV": 1.03, "percent_on_the_guest": 37}, "lowest_empty_orbital": {"eV": 3.21, "percent_on_the_guest": 41}}, "-2": {"is_settled": false, "nearest_atoms_Å": {"N": [1.97], "Al": [2.39, 2.53, 2.67]}, "largest_move_of_a_host_atom_Å": 1.29, "the_cell's_moment_μB": 1, "moment_on_the_guest_μB": 0.0, "highest_filled_orbital": {"eV": 2.27, "percent_on_the_guest": 1}, "lowest_empty_orbital": {"eV": 4.36, "percent_on_the_guest": 1}}}}}, "structure": {"host": {"relaxed_in": "r²SCAN", "relaxed_by": "our DFT code", "cell": {"a": 11.845, "b": 3.271, "c": 5.736, "beta": 118.34}, "sites": [["Y", "2a", 0, 0, 0], ["Al", "2a", 0.2359, 0, 0.8852], ["Al", "2a", 0.4979, 0, 0.4855], ["Al", "2a", 0.7508, 0, 0.414], ["N", "2a", 0.053, 0, 0.6809], ["N", "2a", 0.3036, 0, 0.2896], ["N", "2a", 0.5731, 0, 0.2669], ["N", "2a", 0.7878, 0, 0.784]], "starting_structure": "an ordered model of a disordered alloy, made by putting other elements into a structure from the Materials Project or the Crystallography Open Database and relaxing it with the learned potential PET-OMat"}, "defect_in_r²SCAN": {"supercell_vectors_Å": [[0.0, -9.812, 0.0], [9.133, 0.0, 5.029], [-8.634, -4.906, 5.067]], "the_16_nearest_atoms_from_the_guest_by_charge_Å": {"+3, not settled": [["N", -1.26, -1.4, -0.06], ["N", -1.25, 1.41, -0.06], ["N", 0.28, 0.01, -2.32], ["Al", -2.4, 0.01, 0.81], ["N", 1.29, 0.0, 2.34], ["Y", 2.41, 0.0, -1.29], ["Al", -0.67, -1.67, -2.11], ["Al", -0.67, 1.68, -2.1], ["Al", 1.87, -1.64, 1.68], ["Al", 1.87, 1.65, 1.68], ["N", 2.64, -1.61, 0.06], ["N", 2.64, 1.61, 0.06], ["N", -2.5, 0.01, 2.63], ["Y", -0.48, 0.0, 3.63], ["Al", -1.83, -3.26, 0.82], ["Al", -1.83, 3.27, 0.82]], "+2, not settled": [["N", -1.23, -1.45, -0.42], ["N", -1.23, 1.45, -0.42], ["Al", -2.35, 0.0, 0.5], ["N", 1.56, 0.0, 2.18], ["N", 0.4, 0.0, -2.75], ["Y", 2.39, 0.0, -1.57], ["Al", -0.54, -1.62, -2.4], ["Al", -0.54, 1.63, -2.39], ["Al", 2.04, -1.62, 1.41], ["Al", 2.04, 1.62, 1.41], ["N", 2.76, -1.6, -0.22], ["N", 2.76, 1.6, -0.22], ["Y", -0.35, 0.0, 3.24], ["N", -2.45, 0.0, 2.33], ["Al", -1.77, -3.26, 0.5], ["Al", -1.77, 3.27, 0.5]], "+1, not settled": [["N", -0.94, 1.44, -0.77], ["N", -1.09, -1.93, -0.54], ["Al", -2.16, -0.74, 0.58], ["N", 1.7, -0.37, 2.04], ["Al", 2.22, 1.24, 1.28], ["Y", 2.43, -0.35, -1.62], ["Al", -0.37, 1.34, -2.59], ["N", 0.52, -0.33, -2.91], ["Y", -0.24, -0.33, 3.08], ["Al", -0.4, -1.96, -2.44], ["Al", 2.16, -1.99, 1.28], ["N", 3.0, 1.24, -0.33], ["Al", -1.64, 2.92, 0.33], ["N", -2.4, -0.46, 2.36], ["N", 2.91, -1.98, -0.34], ["N", -3.66, -0.43, -0.39]], "0, not settled": [["N", -1.14, 1.0, -1.07], ["Al", -1.94, -1.39, 0.28], ["Al", 2.21, 0.61, 1.03], ["N", 1.68, -1.04, 1.78], ["Al", -0.45, 0.68, -2.8], ["Al", -1.77, 2.35, 0.13], ["Y", 2.31, -0.98, -1.73], ["Y", -0.22, -1.02, 2.89], ["N", -1.12, -2.77, -0.73], ["N", 1.55, 2.29, 1.6], ["N", 3.12, 0.59, -0.54], ["N", 0.42, -1.0, -3.07], ["N", -2.34, -1.14, 2.08], ["Al", 2.11, -2.68, 1.07], ["Y", 2.37, 2.15, -1.79], ["N", -2.2, 2.2, 1.99]], "-2, not settled": [["N", -0.42, 0.78, 1.8], ["Al", 0.0, 0.85, -2.22], ["Al", -1.54, -1.0, 1.72], ["N", 0.95, -0.82, -2.33], ["Al", 1.67, 0.76, 1.92], ["Y", 2.59, -0.81, -0.72], ["Y", -2.8, 0.72, -0.74], ["N", 2.99, 0.81, 0.63], ["N", -0.41, -2.57, 1.82], ["N", -3.08, -0.91, 0.69], ["Al", -1.47, 2.45, 1.7], ["N", -1.75, 0.83, -2.78], ["Al", 1.5, -2.49, 1.9], ["N", 1.85, -0.87, 2.82], ["Y", 2.45, 2.38, -0.72], ["N", 0.86, 2.5, -2.3]]}}}, "notes": {"on all the methods": ["Charges from +3 to −3 were calculated, in a supercell of 72 atoms whose images lie 9.8 Å apart. There, at one mean-value k-point, away from Γ, VASP relaxed 90 defect structures with PBEsol, and then, with r²SCAN, the best at each charge that the defect held. A relaxation stops, often at its first step in the second functional, once it is predicted to gain under 4 meV more in the first or 8 meV in the second (16 after its first step), and that gain is counted. One that runs out of steps may have up to 50 meV left. The size correction (after Kumagai and Oba) uses a static permittivity of 9.7 to 11.6 by axis.", "Only its likeliest places were calculated, so a lower one may have been missed.", "A guest that takes a host atom's site, and leaves that atom between the others, can count as this defect too, but the search often misses such forms. The values aren't compared with those of the two as separate defects, which may cost less.", "Only the nearest neighbours are listed, so longer bonds may be left out.", "Every value leaves out spin–orbit coupling, which in r²SCAN hardly changes the host's gap.", "The host was relaxed with its symmetry kept. On a coarser k-mesh that both codes took, VASP's gap with the supercell's PAW files differs from our DFT code's in HSE06 by −0.021 eV (−0.6%), and in DD-RSH-CAM by −0.032 eV (−0.8%).", "DD-RSH-CAM's share of exact exchange comes from the electronic permittivity in r²SCAN, and wasn't made self-consistent. Fitted to the screening in the random-phase approximation on r²SCAN's bands, its inverse range is 1.39 Å⁻¹.", "The search can miss a lower structure. In the quickest 59 settled defects of a random sample, twelve further random starting structures at each charge that they held lowered the least energy at some Fermi level by over 0.1 eV in 8, in r²SCAN's first supercell, and by up to 1.3 eV (26% of that gap). This record's search had no such random structures.", "To scale any error here, 0.1 eV is 2.7% of this crystal's gap in HSE06. The tests and other runs of ours that the methods' notes cite mostly used earlier builds of the programs."], "on r²SCAN": ["The band edges are HSE06's, by our DFT code, 3.7 eV apart, with the top placed by VASP. Aligned by the mean electrostatic potential, HSE06's valence-band top lies 0.67 eV below r²SCAN's, and its conduction-band bottom 0.05 eV above r²SCAN's, whose gap is 2.99 eV with the supercell's settings. Unless it is said below, a deep level stays put while those edges move, so its depth changes by that edge's shift.", "The defect's levels aren't settled, since at a charge of −1 and −3 a rearrangement reached the far half of the cell. Started from the same rearrangement, the perfect supercell gains nothing that matters in PBEsol, so the rearrangement is the defect's own, and reaches too far for this cell.", "The study goes on without counting those runs of the defect, so none of the numbers below is settled. That leaves no calculated state at a charge of −3, though one there may be stable. It may lie far lower, so any formation energy below may be far too high, and any charge beyond those that were calculated is a guess. It takes more than one electron at once, but there the charge −1 lies 0.07 eV higher, so near that a negative U isn't shown.", "At a charge of −2, with one unpaired electron and 49% of the atoms' spin on one Al, one N and one Y, it has 1 N at 2.00 Å and 1 Al at 2.38 Å, and one Al atom has moved 1.3 Å off its site. At a charge of 0, with one unpaired electron and 42% of the atoms' spin on one As, it has 1 N at 1.85 Å, and 2 Al atoms have moved 1.1 to 1.2 Å off their sites. At a charge of +1, it has 2 N at 1.89 to 2.28 Å, and 2 Al atoms have moved 1.1 to 1.2 Å away from it. At a charge of +2, with one unpaired electron and 43% of the atoms' spin on one As, it has 2 N at 1.95 Å, and 2 Al atoms have moved 1.1 Å away from it. At a charge of +3, it has 2 N at 1.89 Å, and 2 Al atoms have moved 1.1 Å away from it.", "Formation energy, not settled: 3.53 eV with the Fermi level in mid-gap (−0.47 eV at the valence-band top and 1.38 eV at the conduction-band bottom), under the conditions of growth that favour the defect most, with a chemical potential, counted from the element at 0 K, of −0.75 eV for As, in equilibrium with N₂ gas at 1000 K and 1 bar, solid YAs from the Materials Project and solid YN from the Materials Project. Where the energy is below zero, the defect would form until it had moved the Fermi level. These energies put the crystal 276 meV per atom above its competing phases of other formulas, so it is taken as level with them, which narrows the chemical potentials' range or fixes them.", "At a charge of +1 the defect can capture an electron from the conduction-band bottom, which frees 2.02 eV. Its luminescence isn't settled, since its levels aren't, so these numbers are only for information. The atoms then move, by 6.9 amu^½ Å in mass-weighted distance, and give 1.68 eV to phonons, so the emission peaks at 0.34 eV. Of that relaxation, 0.20 eV is the correction for the cell's size, mostly for the ions' polarisation beyond it. The motion and its forces are only those within the cell. By the forces that set off that motion, the phonons' mean energy is 43 meV, and so the Huang–Rhys factor is 39. That makes the band 0.64 eV wide at half its height in the cold, and 0.77 eV at 300 K. The two states' parabolas cross 0.02 eV up, which is the classical barrier to capture without light. Any error in HSE06's gap passes into these energies.", "At a charge of −1 and −3 at least one starting structure didn't settle, or moved atoms too far out for this cell, and is left out. The search stops at a charge of +3, though the defect may have more electrons to lose. So a level may be missing, and the formation energy too high where the Fermi level is low.", "These further numbers aren't settled. States at a charge of −1 and −3 aren't counted, since a rearrangement reached the far half of the cell. If they are counted, then by r²SCAN's own states, at +3, +2, +1, 0, −1, −2 and −3, (0/−1) lies 1.79 eV above the valence-band top, (−1/−2) lies 0.24 eV below the conduction-band bottom and (−2/−3) lies 0.17 eV below the conduction-band bottom. The formation energy in mid-gap is then 3.47 eV, under the conditions of growth that favour the defect most.", "The chemical potentials rest on energies at 0 K in r²SCAN, by our DFT code, of the elements, the host and any competing phases, each relaxed within its symmetry and searched for lower magnetic states in small cells. Those phases were picked from lists of known and predicted crystals by earlier calculations and learned potentials' estimates, so one may have been missed. Unmeasured cells that seem to be only the host with a little of the guest weren't counted."], "on HSE06": ["The defect's levels aren't settled, since at a charge of −1 and −3 a rearrangement reached the far half of the cell. Started from the same rearrangement, the perfect supercell gains nothing that matters in PBEsol, so the rearrangement is the defect's own, and reaches too far for this cell. The study goes on without counting those runs of the defect, so none of the numbers below is settled. That leaves no calculated state at a charge of −3, though one there may be stable. It may lie far lower, so any formation energy below may be far too high, and any charge beyond those that were calculated is a guess.", "Our DFT code then relaxed the perfect cell and nine of the defect's structures in HSE06, on the same lattice. The perfect cell's atoms moved by up to 0.01 Å, which gained 0.02 eV, and the defect's structures were given the same moves beforehand. The valence-band top and the gap of 3.73 eV are HSE06's by our DFT code for the crystal's own cell, whose atoms were relaxed likewise, but on a k-mesh and with its symmetry kept. That widened the gap by 0.02 eV.", "At each structure's end our DFT code searched for a lower electronic state, with the net spin free. The atoms were held in that search, so it can miss a state that is lower only once they have moved. For the states that count it found none more than 0.03 eV lower.", "It takes more than one electron at once, but there the charge −1 lies 0.08 eV higher, so near that a negative U isn't shown.", "At a charge of −2, with one unpaired electron and 31% of the atoms' spin on one Al, it has 1 N at 1.98 Å and 1 Al at 2.39 Å, and one Al atom has moved 1.3 Å off its site. At a charge of 0, with one unpaired electron and 43% of the atoms' spin on one As, it has 1 N at 1.84 Å, and 2 Al atoms have moved 1.1 to 1.2 Å off their sites. At a charge of +1, it has 2 N at 1.87 to 2.23 Å, and 2 Al atoms have moved 1.1 to 1.2 Å away from it. At a charge of +3, it has 3 N at 1.88 to 2.10 Å, and 2 Al atoms have moved 1.1 Å away from it.", "The defect's own relaxation in HSE06 gained 0.08 eV at +3, 0.02 eV at +2, 0.02 eV at +1, 0.03 eV at 0, 0.02 eV at −1 and 0.02 eV at −2.", "At a charge of +1 the defect can capture an electron from the conduction-band bottom, which frees 2.03 eV. Its luminescence isn't settled, since its levels aren't, so these numbers are only for information. The atoms then move, by 7.0 amu^½ Å in mass-weighted distance, and give 1.78 eV to phonons, so the emission peaks at 0.25 eV. Of that relaxation, 0.20 eV is the correction for the cell's size, mostly for the ions' polarisation beyond it. The motion and its forces are only those within the cell. By the forces that set off that motion, the phonons' mean energy is 43 meV, and so the Huang–Rhys factor is 42. That makes the band 0.65 eV wide at half its height in the cold, and 0.79 eV at 300 K. The two states' parabolas cross 0.01 eV up, which is the classical barrier to capture without light. Any error in HSE06's gap passes into these energies.", "At a charge of −1 and −3 at least one starting structure didn't settle, or moved atoms too far out for this cell, and is left out. The search stops at a charge of +3, though the defect may have more electrons to lose. So a level may be missing where the Fermi level is low.", "These further numbers aren't settled. States at a charge of −1 and −3 aren't counted, since a rearrangement reached the far half of the cell before the hybrid's own relaxation. If they are counted, then by HSE06's own states, at +3, +2, +1, 0, −1, −2 and −3, (+1/−1) lies 1.66 eV above the valence-band top, and (−1/−3) lies 0.27 eV below the conduction-band bottom."], "on DD-RSH-CAM": ["The defect's levels aren't settled, since at a charge of −1 and −3 a rearrangement reached the far half of the cell. Started from the same rearrangement, the perfect supercell gains nothing that matters in PBEsol, so the rearrangement is the defect's own, and reaches too far for this cell. The study goes on without counting those runs of the defect, so none of the numbers below is settled. That leaves no calculated state at a charge of −3, though one there may be stable. It may lie far lower, so any formation energy below may be far too high, and any charge beyond those that were calculated is a guess.", "Our DFT code then relaxed the perfect cell and nine of the defect's structures in DD-RSH-CAM, on the same lattice. The perfect cell's atoms moved by up to 0.01 Å, which gained 0.03 eV, and the defect's structures were given the same moves beforehand. The valence-band top and the gap of 4.26 eV are DD-RSH-CAM's by our DFT code for the crystal's own cell, whose atoms were relaxed likewise, but on a k-mesh and with its symmetry kept. That widened the gap by 0.04 eV. DD-RSH-CAM's share of exact exchange falls from 100% at short range to 20% at long range, which is the inverse of the crystal's electronic permittivity, and is half way between at 0.3 Å.", "At each structure's end our DFT code searched for a lower electronic state, with the net spin free. The atoms were held in that search, so it can miss a state that is lower only once they have moved. For the states that count it found none more than 0.03 eV lower.", "It takes more than one electron at once, but there the charge +2 lies 0.05 eV higher, so near that a negative U isn't shown. (+1/0) lies 2.12 eV above the valence-band top and 2.14 eV below the conduction-band bottom. (0/−2) lies 2.98 eV above the valence-band top and 1.28 eV below the conduction-band bottom. It takes more than one electron at once (negative U), and there the charge −1 lies 0.26 eV higher.", "That puts (+3/+2) 2.59 eV, (+2/+1) 2.52 eV, (+1/0) 2.02 eV and (0/−2) 1.08 eV below HSE06's conduction-band bottom.", "At a charge of −2, with one unpaired electron and 31% of the atoms' spin on one Al, it has 1 N at 1.97 Å and 1 Al at 2.39 Å, and one Al atom has moved 1.3 Å off its site. At a charge of 0, with one unpaired electron and 43% of the atoms' spin on one As, it has 1 N at 1.83 Å, and 2 Al atoms have moved 1.1 to 1.2 Å off their sites. At a charge of +1, it has 2 N at 1.87 to 2.21 Å, and 2 Al atoms have moved 1.1 to 1.2 Å away from it. At a charge of +3, it has 3 N at 1.87 to 2.05 Å, and 2 Al atoms have moved 1.1 Å away from it.", "The defect's own relaxation in DD-RSH-CAM gained 0.15 eV at +3, 0.05 eV at +2, 0.05 eV at +1, 0.05 eV at 0, 0.04 eV at −1 and 0.04 eV at −2.", "At a charge of +1 the defect can capture an electron from the conduction-band bottom, which frees 2.14 eV. Its luminescence isn't settled, since its levels aren't, so these numbers are only for information. The atoms then move, by 7.1 amu^½ Å in mass-weighted distance, and give 1.86 eV to phonons, so the emission peaks at 0.28 eV. Of that relaxation, 0.20 eV is the correction for the cell's size, mostly for the ions' polarisation beyond it. The motion and its forces are only those within the cell. By the forces that set off that motion, the phonons' mean energy is 40 meV, and so the Huang–Rhys factor is 46. That makes the band 0.65 eV wide at half its height in the cold, and 0.80 eV at 300 K. The two states' parabolas cross 0.01 eV up, which is the classical barrier to capture without light. Any error in DD-RSH-CAM's gap passes into these energies.", "At a charge of −1 and −3 at least one starting structure didn't settle, or moved atoms too far out for this cell, and is left out. The search stops at a charge of +3, though the defect may have more electrons to lose. So a level may be missing where the Fermi level is low.", "These further numbers aren't settled. States at a charge of −1 and −3 aren't counted, since a rearrangement reached the far half of the cell before the hybrid's own relaxation. If they are counted, then by DD-RSH-CAM's own states, at +3, +2, +1, 0, −1, −2 and −3, (+1/−1) lies 2.05 eV above the valence-band top, and (−1/−3) lies 0.32 eV below the conduction-band bottom."]}, "run_times": ["HSE06 single point, with a search for lower states, in our DFT code, 2 runs (72 to 73 atoms): 175 to 692 s each on 8 vCPUs (AMD EPYC, Intel Xeon).", "HSE06 relaxation, with a search for lower states, in our DFT code, 10 runs (72 to 73 atoms): 117 to 1,529 s each on 8 vCPUs (AMD EPYC, Intel Xeon).", "HSE06 band edges of the host in our DFT code (8 atoms): 15 s on 16 vCPUs (AMD EPYC).", "HSE06 relaxation of the host's own cell in our DFT code (8 atoms): 34 s on 8 vCPUs (AMD EPYC).", "HSE06 band edges of the host in our DFT code (8 atoms): 35 s on 8 vCPUs (Intel Xeon).", "DD-RSH-CAM single point, with a search for lower states, in our DFT code, 2 runs (72 to 73 atoms): 261 to 623 s each on 8 vCPUs (AMD EPYC, Intel Xeon).", "DD-RSH-CAM relaxation, with a search for lower states, in our DFT code, 10 runs (72 to 73 atoms): 179 to 3,534 s each on 8 vCPUs (AMD EPYC, Intel Xeon).", "DD-RSH-CAM band edges of the host in our DFT code (8 atoms): 25 s on 16 vCPUs (AMD EPYC).", "DD-RSH-CAM relaxation of the host's own cell in our DFT code (8 atoms): 42 s on 8 vCPUs (AMD EPYC).", "DD-RSH-CAM band edges of the host in our DFT code (8 atoms): 39 s on 8 vCPUs (AMD EPYC)."]}